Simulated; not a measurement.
{"formula": "Fr2CuI4", "space_group": "P2_1/m", "property": "electric field gradients and quadrupole couplings", "method": {"name": "r²SCAN+rVV10", "program": "dft", "known_error": "In our tests on 74 crystals, none a known magnet or with a U, 83 quadrupole couplings lay typically 10% from the measured ones, but small ones can be far off, and in four salts with nearly degenerate d orbitals Fe's Mössbauer splittings were mostly 1.6 to 3 times too large."}, "notes": ["The gradients are for atoms at rest. Vzz is the tensor's principal value of largest size. A coupling is the size of eQVzz/h, for the isotope's tabulated quadrupole moment Q (Stone, IAEA, INDC(NDS)-0833, 2021). A site's number counts its element's sites in the structure's order.", "Spin–orbit coupling is left out, which can move the gradients at and beside I. In our tests it moved some heavy elements' by next to nothing, and Bi's in Bi₂Se₃ by over half.", "We haven't compared a gradient at Fr1 and Fr2 with measurement, so the known error doesn't cover it.", "The gradients are those of the magnetic state, whose order, uneven filling of the orbitals or slight distortion can give a site a gradient or an asymmetry that the structure's symmetry forbids. Where it makes a site's atoms differ, the largest is given. An NQR line leaves out the hyperfine field of that order, which would split it.", "The remaining notes are on the crystal's structure and ground state.", "Nearly all the compounds of Fr from which the hull is built are copies of like elements' compounds, so a missing competing phase is likelier than usual.", "r²SCAN binds monovalent Cu in halides too weakly against divalent Cu and the metal, by 0.3 to 0.5 eV for each Cu atom in our tests against measurement. So it makes the real CuCl, CuBr and CuI unstable, and halides with less Cu too stable.", "The ground state's band edges weren't searched for again with spin–orbit coupling, so its gap with that may be too wide. The ground state's two gaps alone don't show whether spin–orbit coupling has inverted the bands.", "With spin–orbit coupling a gap in r²SCAN+rVV10 is usually too narrow, unless the bands are inverted, so it needn't be nearer the real one than the gap without.", "r²SCAN+rVV10 can choose the wrong magnetic order, or give one to a crystal that really has none."], "caution": "The crystal's structure or ground state is in some doubt; see the notes after the results.", "values": {"sites": {"Fr1": {"Vzz_1e21_V_per_m2": -9.36, "asymmetry": 0.48}, "Fr2": {"Vzz_1e21_V_per_m2": -6.37, "asymmetry": 0.24}, "Cu": {"Vzz_1e21_V_per_m2": -12.4, "asymmetry": 0.26, "Vzz_axis": "at 90° to its shortest bond (to I)", "isotope": "63Cu", "quadrupole_coupling_size_MHz": 65.8, "highest_NQR_line_MHz": 33.3}, "I1": {"Vzz_1e21_V_per_m2": 20.0, "asymmetry": 0.36, "isotope": "127I", "quadrupole_coupling_size_MHz": 333, "highest_NQR_line_MHz": 97.5}, "I2": {"Vzz_1e21_V_per_m2": 20.8, "asymmetry": 0.68, "isotope": "127I", "quadrupole_coupling_size_MHz": 347, "highest_NQR_line_MHz": 96.6}, "I3": {"Vzz_1e21_V_per_m2": 55.5, "asymmetry": 0.19, "isotope": "127I", "quadrupole_coupling_size_MHz": 923, "highest_NQR_line_MHz": 275}}}, "structure": {"cell": {"a": 7.768, "b": 7.522, "c": 11.128, "beta": 109.26}, "sites": [["Fr", "2e", 0.1417, 0.25, 0.3872], ["Fr", "2e", 0.3048, 0.25, 0.9714], ["Cu", "2e", 0.678, 0.25, 0.7738], ["I", "2e", 0.8335, 0.25, 0.0228], ["I", "2e", 0.915, 0.25, 0.6558], ["I", "4f", 0.4511, 0.5058, 0.6999]], "relaxed_in": "r²SCAN+rVV10", "starting_structure": "a guess, made by putting other elements into another crystal's structure, with its cell estimated from like compounds, by learned potentials and a fit to DFT's volumes"}, "ground_state": {"method": "r²SCAN+rVV10", "program": "dft", "energy_above_hull_meV_per_atom": 11, "magnetic_order": "antiferromagnetic"}, "notes_on_the_results": {"notes": ["By Löwdin's projections, Cu's d orbitals hold 9.68 electrons, and dxy + dx²−y² − (dxz + dyz)/2 − dz² is −0.27, with z along the axis of Vzz. These counts move charge from anions to cations, so they compare only between sites with like neighbours, and to about 0.03 electron. A positive imbalance makes Vzz more positive, but uneven p orbitals, which aren't counted, often outweigh it.", "The remaining notes are on the crystal's structure and ground state.", "Against the structure on which the magnetic orders were first compared, the lowest one's relaxation strains the crystal by up to 1.1%.", "In r²SCAN+rVV10, a gap as narrow as this crystal's is often half the real one, or less."]}, "run_times": {"this_property": ["r²SCAN+rVV10 single point with electric field gradients (28 atoms, 105 k-points, spin-polarised): 5.2 min on 32 vCPUs (Intel Xeon).", "r²SCAN+rVV10 single point (28 atoms, 105 k-points, spin-polarised): 6.6 min on 32 vCPUs (Intel Xeon).", "Together these used 6.3 vCPU-hours."]}}